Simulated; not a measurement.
{"formula": "LaIr2GeAs", "space_group": "P4/nmm", "property": "electric field gradients and quadrupole couplings", "method": {"name": "r²SCAN", "program": "dft", "known_error": "These runs use's own PAW data, which differ from the ground state's."}, "notes": ["The gradients are for atoms at rest. Vzz is the tensor's principal value of largest size. A coupling is the size of eQVzz/h, for the isotope's tabulated quadrupole moment Q (Stone, IAEA, INDC(NDS)-0833, 2021). A site's number counts its element's sites in the structure's order.", "Spin–orbit coupling is left out, which can move the gradients at and beside Ir. In our tests it moved some heavy elements' by next to nothing, and Bi's in Bi₂Se₃ by over half."], "caution": "Some of these results are doubtful; see the notes after them.", "structure": {"origin_choice": 2, "cell": {"a": 4.364, "c": 9.859}, "sites": [["La", "2c", 0.25, 0.25, 0.259], ["Ir", "2a", 0.75, 0.25, 0], ["Ir", "2c", 0.25, 0.25, 0.6152], ["Ge", "2c", 0.25, 0.25, 0.8689], ["As", "2b", 0.75, 0.25, 0.5]], "relaxed_in": "r²SCAN", "starting_structure": "a calculated one from the Open Quantum Materials Database"}, "values": {"sites": {"La": {"Vzz_1e21_V_per_m2": 1.07, "asymmetry": 0.0, "isotope": "139La", "quadrupole_coupling_size_MHz": 5.34, "highest_NQR_line_MHz": 1.14}, "Ir1": {"Vzz_1e21_V_per_m2": -1.51, "asymmetry": 0.0, "Vzz_axis": "along c", "isotope": "191Ir", "quadrupole_coupling_size_MHz": 29.7, "highest_NQR_line_MHz": 14.9}, "Ir2": {"Vzz_1e21_V_per_m2": -7.19, "asymmetry": 0.0, "Vzz_axis": "along c (towards a neighbouring Ge)", "isotope": "191Ir", "quadrupole_coupling_size_MHz": 142, "highest_NQR_line_MHz": 70.9}, "Ge": {"Vzz_1e21_V_per_m2": -4.21, "asymmetry": 0.0, "isotope": "73Ge", "quadrupole_coupling_size_MHz": 20.0, "highest_NQR_line_MHz": 3.33}, "As": {"Vzz_1e21_V_per_m2": -6.49, "asymmetry": 0.0, "isotope": "75As", "quadrupole_coupling_size_MHz": 48.8, "highest_NQR_line_MHz": 24.4}}}, "ground_state": {"method": "r²SCAN", "program": "dft", "energy_above_hull_meV_per_atom": 0, "magnetic_order": "none"}, "notes_on_the_results": {"notes": ["At Ir2, a coarser mesh of k-points changes the gradient by 5%.", "By Löwdin's projections in the DFT code, Ir1's d orbitals hold 8.07 electrons, and dxy + dx²−y² − (dxz + dyz)/2 − dz² is −0.24, with z along the axis of Vzz; Ir2's d orbitals hold 8.06 electrons, and dxy + dx²−y² − (dxz + dyz)/2 − dz² is −0.18, with z along the axis of Vzz. These counts move charge from anions to cations, so they compare only between sites with like neighbours, and to about 0.03 electron. A positive imbalance makes Vzz more positive, but uneven p orbitals, which aren't counted, often outweigh it.", "The gradient at Ir1 and Ir2 is less sure than the known error says.", "At La, Ge and As, a coarser mesh of k-points may change the gradient by up to a quarter, or by 0.04 × 10²¹ V/m² where it is small."]}, "run_times": {"this_property": ["r²SCAN single point with electric field gradients (10 atoms, 2,028 k-points): 98 s on 4 vCPUs (Intel Xeon).", "r²SCAN single point with electric field gradients on a coarser k-mesh as a check (10 atoms, 968 k-points): 50 s on 4 vCPUs (Intel Xeon).", "r²SCAN single point (10 atoms, 486 k-points): 35 s on 4 vCPUs (AMD EPYC).", "Together these used 12 vCPU-minutes."]}}